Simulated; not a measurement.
{"formula": "Co3NiP2", "space_group": "Pmc2_1", "property": "magnetic ground state among collinear orders", "method": {"name": "r²SCAN", "program": "dft", "known_error": "On metals of V to Ni other than oxides and halides in our tests, it told rightly whether a magnet has a net moment or is an antiferromagnet in 82 of 96, made strong magnets' net moments 14% too large on average, and gave moments to 13 of 22 that have no magnetic order. Its competing phases and elements may have used any of our builds. Put on one zero, their energies agreed within 0.13 meV per atom in nine of ten, but about one magnetic run in fifty ended in another state."}, "notes": ["The moments are spins alone, and a site's is that within a sphere whose radius is about 0.4 of its atom's shortest bond.", "A label such as Co1 counts that element's sites, in the structure's order.", "r²SCAN puts the magnetic metals Cr, Fe and Co too low in energy beside many of their compounds, so one that has been made can seem unstable, most of all where that element is among its competing phases.", "Plain r²SCAN's moments in the antiferromagnetic metals that we tested were about right where the measured ones are large, but 1 to 2 μB too high where those are about 2 μB or less. Plain r²SCAN also gives moments, small or large, to many metals that have no magnetic order."], "caution": "Some of these results are doubtful; see the notes after them.", "values": {"magnetic_order": "antiferromagnetic", "kind_of_order_is_decided_in_this_method": true, "net_moment_μB_per_formula_unit": 0.0, "site_moments_μB": {"Co1": [1.24, -1.24]}, "list_of_orders": [{"order": "the ground state's order (spins opposed in none of the Co1–Co1 pairs at 3.06 Å, all at 3.43 Å and all at 6.10 Å)", "energy_meV_per_magnetic_atom": -12.4}, {"order": "parallel spins", "energy_meV_per_magnetic_atom": 0}, {"order": "spins opposed in half of the Co1–Co1 pairs at 3.06 Å, all at 3.43 Å and half at 6.10 Å", "energy_meV_per_magnetic_atom": 0.4}, {"order": "spins opposed in none of the Co1–Co1 pairs at 3.06 Å, all at 3.43 Å and none at 6.10 Å", "energy_meV_per_magnetic_atom": 1.5}, {"order": "spins opposed in all of the Co1–Co1 pairs at 3.06 Å, all at 3.43 Å and none at 6.10 Å", "energy_meV_per_magnetic_atom": 13.2}]}, "structure": {"cell": {"a": 3.436, "b": 6.49, "c": 5.7}, "sites": [["Co", "2a", 0, 0.085, 0], ["Co", "2a", 0, 0.3177, 0.3918], ["Co", "2b", 0.5, 0.1841, 0.6769], ["Ni", "2b", 0.5, 0.4084, 0.0659], ["P", "2a", 0, 0.3729, 0.7743], ["P", "2b", 0.5, 0.1258, 0.2971]], "relaxed_in": "r²SCAN", "starting_structure": "a guess, made by putting other elements into another crystal's structure, and relaxing or resizing it with learned potentials"}, "ground_state": {"method": "r²SCAN", "program": "dft", "energy_above_hull_meV_per_atom": 34}, "notes_on_the_results": {"notes": ["By their coarse meshes of k-points, the list's energies can be several meV off.", "Spins are parallel out to 3.06 Å, and opposed in all of the Co1–Co1 pairs at 3.44 Å and in all at 4.60 Å. The spins form alternating (110) layers, 3.0 Å apart.", "This is the lowest state found from 13 collinear starts. The list's distances and energies, per magnetic atom, are from rougher runs with fewer k-points, on the structure relaxed from parallel spins. With the two compared states relaxed and with the full k-points, this state lies 13.2 meV per magnetic atom below parallel spins. The list leaves out further states, from +3.0 up. The atoms that count as magnetic here are 1/3 of the Co."]}}